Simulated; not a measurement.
{"formula": "Sm3SbO3", "space_group": "C2/m", "property": "infrared spectrum", "method": {"name": "r²SCAN, from the harmonic vibrations at Γ and the Born charges", "program": "our DFT code", "known_error": "In our tests of r²SCAN on 200 measured infrared and Raman lines of 41 crystals, half of the frequencies were within 1.6% and nine in ten within 7%, soft ones worst, but no intensity was compared with a measurement; none of those tests used our PAW files with 4f in the core."}, "notes": ["By symmetry, the optical modes are 14Ag + 7Bg, seen in Raman spectra alone; and 6Au + 12Bu, seen in infrared spectra alone.", "Only a few kinds of bond are examined in naming a mode's motion, so it may also stretch others.", "The lines are at their harmonic, transverse frequencies. Stability away from Γ wasn't calculated. Intensities are areas, averaged over directions and for a mole of the formula as it's written. A relative one has the largest as 100, and is null where symmetry forbids the line. Brackets give the direction of the field that is absorbed. Only the main shares of the kinetic energy are given.", "The values leave out spin–orbit coupling.", "The remaining notes are on the crystal's structure and ground state.", "Sm is calculated as trivalent, with its 4f electrons held in the core, so their moment and levels are left out. Its PAW file is pslibrary's, regenerated with an added f projector that was set by agreement with VASP.", "Sm's empty 4f level may really lie below the conduction band, and narrow the gap.", "The ground state's values with spin–orbit coupling are our DFT code's without it, plus the changes that VASP finds in r²SCAN, since our DFT code can't add it with our PAW files that hold 4f electrons in the core."], "structure": {"cell": {"a": 13.421, "b": 3.962, "c": 11.985, "beta": 118.65}, "sites": [["Sm", "4i", 0.1196, 0, 0.442], ["Sm", "4i", 0.1287, 0, 0.8987], ["Sm", "4i", 0.3446, 0, 0.7931], ["Sb", "4i", 0.379, 0, 0.3188], ["O", "4i", 0.0638, 0, 0.1991], ["O", "4i", 0.3105, 0, 0.5898], ["O", "4i", 0.3382, 0, 0.9876]], "relaxed_in": "r²SCAN", "starting_structure": "a measured one from the Crystallography Open Database"}, "values": {"infrared_active_lines": 18, "strongest_line_cm-1": 345, "its_intensity_km_per_mol": 1961, "total_intensity_km_per_mol": 7568, "highest_polar_longitudinal_frequency_cm-1": 564, "lines": [{"frequency_cm-1": 50, "symmetry": "Ag", "relative_intensity": null, "raman_active": true, "kinetic_energy": "Sm 79%, Sb 18%"}, {"frequency_cm-1": 68, "symmetry": "Bg", "relative_intensity": null, "raman_active": true, "kinetic_energy": "Sm 54%, Sb 43%"}, {"frequency_cm-1": 72, "symmetry": "Au (∥ b)", "relative_intensity": 0, "raman_active": false, "kinetic_energy": "Sm 94%"}, {"frequency_cm-1": 76, "symmetry": "Bu (⊥ b)", "relative_intensity": 0, "raman_active": false, "kinetic_energy": "Sm 95%"}, {"frequency_cm-1": 86, "symmetry": "Ag", "relative_intensity": null, "raman_active": true, "kinetic_energy": "Sm 84%"}, {"frequency_cm-1": 88, "symmetry": "Bg", "relative_intensity": null, "raman_active": true, "kinetic_energy": "Sb 52%, Sm 47%"}, {"frequency_cm-1": 92, "symmetry": "Au (∥ b)", "relative_intensity": 15, "raman_active": false, "kinetic_energy": "Sb 73%, Sm 27%"}, {"frequency_cm-1": 102, "symmetry": "Ag", "relative_intensity": null, "raman_active": true, "kinetic_energy": "Sm 50%, Sb 46%"}, {"frequency_cm-1": 103, "symmetry": "Au (∥ b)", "relative_intensity": 1, "raman_active": false, "kinetic_energy": "Sm 91%"}, {"frequency_cm-1": 103, "symmetry": "Bu (⊥ b)", "relative_intensity": 12, "raman_active": false, "kinetic_energy": "Sb 55%, Sm 39%"}, {"frequency_cm-1": 105, "symmetry": "Bu (⊥ b)", "relative_intensity": 5, "raman_active": false, "kinetic_energy": "Sb 64%, Sm 30%"}, {"frequency_cm-1": 108, "symmetry": "Bg", "relative_intensity": null, "raman_active": true, "kinetic_energy": "Sm 94%"}, {"frequency_cm-1": 109, "symmetry": "Ag", "relative_intensity": null, "raman_active": true, "kinetic_energy": "Sm 69%, Sb 24%"}, {"frequency_cm-1": 117, "symmetry": "Bg", "relative_intensity": null, "raman_active": true, "kinetic_energy": "Sm 98%"}, {"frequency_cm-1": 121, "symmetry": "Ag", "relative_intensity": null, "raman_active": true, "kinetic_energy": "Sb 54%, Sm 45%"}, {"frequency_cm-1": 127, "symmetry": "Bu (⊥ b)", "relative_intensity": 7, "raman_active": false, "kinetic_energy": "Sm 81%, Sb 15%"}, {"frequency_cm-1": 140, "symmetry": "Bu (⊥ b)", "relative_intensity": 2, "raman_active": false, "kinetic_energy": "Sm 67%, Sb 21%"}, {"frequency_cm-1": 142, "symmetry": "Ag", "relative_intensity": null, "raman_active": true, "kinetic_energy": "Sm 53%, Sb 36%"}, {"frequency_cm-1": 155, "symmetry": "Bu (⊥ b)", "relative_intensity": 10, "raman_active": false, "kinetic_energy": "Sm 77%, O 23%"}, {"frequency_cm-1": 164, "symmetry": "Ag", "relative_intensity": null, "raman_active": true, "kinetic_energy": "Sm 81%"}, {"frequency_cm-1": 176, "symmetry": "Ag", "relative_intensity": null, "raman_active": true, "kinetic_energy": "Sm 94%"}, {"frequency_cm-1": 229, "symmetry": "Bu (⊥ b)", "relative_intensity": 15, "raman_active": false, "kinetic_energy": "O 65%, Sm 34%"}, {"frequency_cm-1": 244, "symmetry": "Bu (⊥ b)", "relative_intensity": 30, "raman_active": false, "kinetic_energy": "O 81%, Sm 18%", "motion": "stretches Sm–O"}, {"frequency_cm-1": 260, "symmetry": "Ag", "relative_intensity": null, "raman_active": true, "kinetic_energy": "O 67%, Sm 31%"}, {"frequency_cm-1": 309, "symmetry": "Ag", "relative_intensity": null, "raman_active": true, "kinetic_energy": "O 95%", "motion": "stretches Sm–O"}, {"frequency_cm-1": 345, "symmetry": "Au (∥ b)", "relative_intensity": 100, "raman_active": false, "kinetic_energy": "O 93%", "motion": "stretches Sm–O"}, {"frequency_cm-1": 366, "symmetry": "Au (∥ b)", "relative_intensity": 17, "raman_active": false, "kinetic_energy": "O 94%", "motion": "stretches Sm–O"}, {"frequency_cm-1": 366, "symmetry": "Ag", "relative_intensity": null, "raman_active": true, "kinetic_energy": "O 97%", "motion": "stretches Sm–O"}, {"frequency_cm-1": 372, "symmetry": "Bg", "relative_intensity": null, "raman_active": true, "kinetic_energy": "O 97%", "motion": "stretches Sm–O"}, {"frequency_cm-1": 380, "symmetry": "Bu (⊥ b)", "relative_intensity": 77, "raman_active": false, "kinetic_energy": "O 96%", "motion": "stretches Sm–O"}, {"frequency_cm-1": 382, "symmetry": "Bg", "relative_intensity": null, "raman_active": true, "kinetic_energy": "O 95%", "motion": "stretches Sm–O"}, {"frequency_cm-1": 395, "symmetry": "Ag", "relative_intensity": null, "raman_active": true, "kinetic_energy": "O 98%", "motion": "stretches Sm–O"}, {"frequency_cm-1": 403, "symmetry": "Au (∥ b)", "relative_intensity": 1, "raman_active": false, "kinetic_energy": "O 97%", "motion": "stretches Sm–O"}, {"frequency_cm-1": 410, "symmetry": "Bu (⊥ b)", "relative_intensity": 58, "raman_active": false, "kinetic_energy": "O 94%", "motion": "stretches Sm–O"}, {"frequency_cm-1": 456, "symmetry": "Bg", "relative_intensity": null, "raman_active": true, "kinetic_energy": "O 99%", "motion": "stretches Sm–O"}, {"frequency_cm-1": 463, "symmetry": "Bu (⊥ b)", "relative_intensity": 21, "raman_active": false, "kinetic_energy": "O 98%", "motion": "stretches Sm–O"}, {"frequency_cm-1": 468, "symmetry": "Ag", "relative_intensity": null, "raman_active": true, "kinetic_energy": "O 96%", "motion": "stretches Sm–O"}, {"frequency_cm-1": 512, "symmetry": "Bu (⊥ b)", "relative_intensity": 13, "raman_active": false, "kinetic_energy": "O 97%", "motion": "stretches Sm–O"}, {"frequency_cm-1": 527, "symmetry": "Ag", "relative_intensity": null, "raman_active": true, "kinetic_energy": "O 99%", "motion": "stretches Sm–O"}]}, "ground_state": {"method": "r²SCAN", "program": "our DFT code", "energy_above_hull_meV_per_atom": 23, "magnetic_order_without_4f_moments": "none"}, "notes_on_the_results": {"notes": ["The Born charges, as means over directions and each element's atoms, are 4.27 for Sm, −3.07 for Sb and −3.25 for O. A line's dipole needn't follow from the mean Born charges, since their principal values run from 3.07 to 5.10 for Sm, from −4.30 to −2.28 for Sb and from −4.76 to −2.03 for O.", "The remaining notes are on the crystal's structure and ground state.", "At its size, the gap in r²SCAN is typically 20 to 40% too narrow, by our tests, and can be under half the real one."]}, "run_times": {"this_property": ["Our DFT code, r²SCAN DFPT Γ-point phonons, permittivity and Born charges with their ground state (14 atoms, 108 k-points, 1,024-point k-mesh for the field's response in a reduced basis): 27 min on 16 vCPUs (AMD EPYC)."]}}